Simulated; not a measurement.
{"formula": "YVO4", "space_group": "I4_1/amd", "property": "point defect", "of": {"defect": "Mg on Y's site"}, "method": {"name": "r²SCAN supercell at one k-point, searched from several starting structures in PBEsol, corrected for its size, and set against HSE06's band edges, with the energies of the states that are stable or nearly so from a larger supercell of 96 atoms", "program": "VASP 6.6.1, with our DFT code for the band edges and the permittivity, and pydefect 0.10.1 for the correction", "known_error": "Twenty-four acceptors' levels were 0.26 eV from measured ones on average, and mostly too deep, and localised holes were up to 0.8 eV too deep; formation energies were 0.5 eV off for Schottky and Frenkel pairs, nearly all in halides, and a like calculation of neutral oxygen vacancies was 0.8 eV off; those tests had no larger supercell, with which 21 acceptors' error fell from 0.22 to 0.16 eV."}, "notes": ["Charges from +1 to −1 were calculated, in a supercell of 48 atoms whose images lie 9.5 Å apart. There, at one mean-value k-point, away from Γ, VASP relaxed 13 defect structures with PBEsol, and then, with r²SCAN, the best at each charge that the defect held. A relaxation stops, often at its first step in the second functional, once it is predicted to gain under 4 meV more in the first or 8 meV in the second, and that gain is counted. One that runs out of steps may have up to 50 meV left. The size correction (after Kumagai and Oba) uses a static permittivity of 9.3 to 14.9 by axis.", "The remaining notes are on the crystal's structure and ground state.", "In our tests on thirteen oxides of pentavalent V, the gap in r²SCAN was from 13% narrower than the measured one to 30% wider, and more often wider."], "caution": "Some of these results are doubtful; see the notes after them.", "values": {"host_band_gap_eV": 4.49, "stable_charges": [1, 0, -1], "transition_levels": [{"charges": "+1/0", "above_valence_band_eV": 1.01, "below_conduction_band_eV": 3.48}, {"charges": "0/-1", "above_valence_band_eV": 1.03, "below_conduction_band_eV": 3.46, "kind": "hole localised at the defect"}], "formation_energy_with_fermi_level_at_valence_band_top_eV": {"+1": 1.7, "0": 2.72, "-1": 3.75}, "formation_energy_with_fermi_level_in_mid_gap_eV": 1.5, "growth_for_these_energies": {"favours_the_defect": "most", "chemical_potentials_from_elements_at_0_K_eV": {"Mg": -5.2, "Y": -9.11}, "in_equilibrium_with": ["O₂ gas at 1000 K and 1 bar", "solid Mg₂V₂O₇ from the Materials Project"]}, "unpaired_electrons": {"+1": 0, "0": 1, "-1": 0}, "capture_of_a_carrier": {"charge_before": 0, "captures": "electron", "zero_phonon_line_eV": 3.46, "relaxation_energy_eV": 0.67, "mean_phonon_energy_meV": 70, "huang_rhys_factor": 9.6, "classical_barrier_to_nonradiative_capture_eV": 2.91, "emission_peak_if_radiative_eV": 2.79, "emission_width_at_300_K_eV": 0.54}}, "structure": {"origin_choice": 2, "cell": {"a": 7.129, "c": 6.284}, "sites": [["Y", "4a", 0, 0.75, 0.125], ["V", "4b", 0, 0.25, 0.375], ["O", "16h", 0, 0.066, 0.2014]], "relaxed_in": "r²SCAN", "starting_structure": "a measured one from the Crystallography Open Database"}, "ground_state": {"method": "r²SCAN", "program": "our DFT code", "energy_above_hull_meV_per_atom": 0, "magnetic_order": "none"}, "notes_on_the_results": {"notes": ["Aligned by the mean electrostatic potential, HSE06's valence-band top lies 0.69 eV below r²SCAN's, and its conduction-band bottom 0.50 eV above r²SCAN's, whose gap is 3.30 eV with the supercell's settings. Unless it is said below, a deep level stays put while those edges move, so its depth changes by that edge's shift.", "With r²SCAN, VASP also relaxed the states that are stable or nearly so in a larger supercell, of 96 atoms whose images lie 11.9 Å apart, and corrected them likewise. That changed their energies by −0.09 eV at +1, +0.02 eV at 0 with the hole trapped and −0.01 eV at −1. The results include those changes, while the structures, the relaxation that follows a capture and any other state's energy are the first cell's. Counting from the valence-band top, the first cell alone gave (+1/0) at 0.90 eV; (0/−1) at 1.06 eV. A still larger cell might move (+1/0) by up to as much again, either way.", "At the level (0/−1) the hole is localised on and around one O (one with 1 Mg, 1 V and 1 Y neighbours). Its energy is taken from the orbital that it empties, in the distorted cell with that orbital filled, since r²SCAN would spread it out, and moves with the valence-band top from r²SCAN to HSE06.", "At a charge of −1, it has 8 O at 2.19 to 2.55 Å, where Y had 8 O at 2.30 to 2.43 Å. At a charge of +1, it has 6 O at 2.07 to 2.22 Å, where Y had 8 O at 2.30 to 2.43 Å (of which 2 O are now 2.71 to 3.08 Å away), and lies 0.4 Å off the site, and one O atom has moved 1.0 Å off its site, and two O have formed a bond of 1.48 Å. At a charge of 0 the defect has the localised hole. 50% of its orbital is on one O, with 30% on another O nearby. The first O's bond to V, of 1.70 Å, lengthens by 0.04 Å, its bond to Y, of 2.26 Å, lengthens by 0.05 Å, and its bond to Mg, of 2.50 Å, lengthens by 0.41 Å. The O moves 0.21 Å relative to those neighbours.", "At a charge of 0 the defect can capture an electron from the conduction-band bottom, which frees 3.46 eV. The atoms then move, by 2.1 amu^½ Å in mass-weighted distance, and give 0.67 eV to phonons, so the emission peaks at 2.79 eV. Of that relaxation, 0.29 eV is the correction for the cell's size, mostly for the ions' polarisation beyond it. The motion and its forces are only those within the cell. By the forces that set off that motion, the phonons' mean energy is 70 meV, and so the Huang–Rhys factor is 9.6. That makes the band 0.51 eV wide at half its height in the cold, and 0.54 eV at 300 K. The two states' parabolas cross 2.9 eV up, which is the classical barrier to capture without light. Any error in HSE06's gap passes into these energies. Stiff modes rule the phonons' mean energy, so the Huang–Rhys factor is a lower bound. The electron is taken from its band's edge, though by this method it first traps itself in this crystal, by 0.39 eV, which would lower the zero-phonon line by as much. In our tests in GaN, this method's emission peaks were 0.15 to 0.9 eV too low.", "Whether the perfect crystal traps a hole as deeply isn't known.", "O₂ is taken as no richer than at 1000 K and 1 bar, and all else is at 0 K. With the Fermi level less than 0.74 eV below the conduction-band bottom its energy is below zero, so it would form until it had pushed the Fermi level back.", "The charge 0 is stable by only 0.01 eV, which is within this method's error, so it may not be stable at all. This Mg has no valence electron left to give once the defect's charge is −1, so at +1 the further holes are on the host's atoms. Only the nearest neighbours are listed, so longer bonds may be left out. In such a compound of V, HSE06's gap may be too wide as well as too narrow, and the levels' depths err with it. The edges' error also passes into the formation energies of charged states, and of those with a shallow or localised carrier.", "The remaining notes are on the crystal's structure and ground state.", "Only estimates put some other structures of this formula higher, so one may still be lower. They rest on stored DFT results in our DFT code's r²SCAN and our DFT code's r²SCAN+rVV10, shifted by a fit to the scale of our DFT code's r²SCAN. Only the shift depends on structures that a learned potential relaxed."]}, "run_times": {"this_property": ["Our DFT code, r²SCAN single point (12 atoms, 4×4×4 k-mesh): 3 s on 4 vCPUs (Intel Xeon 6975P-C).", "Our DFT code, HSE06 single point with band energies (12 atoms, 32 k-points, bands at 1 k-point): 10 s on 16 vCPUs (AMD EPYC 9R45).", "Our DFT code, r²SCAN single point with band energies (12 atoms, 5×5×5 k-mesh, bands at 4 k-points): 7 s on 4 vCPUs (Intel Xeon 6975P-C).", "Our DFT code, r²SCAN DFPT Γ-point phonons, permittivity and Born charges with their ground state (12 atoms, 4×4×4 k-mesh, further k-points of its own for the field's response): 44 s on 4 vCPUs (Intel Xeon).", "pydefect, finite-size charge corrections, 22 runs: 2 to 4 s each on 4 vCPUs, summing to 59 s.", "Its runs, timed or not, include those on the perfect crystal, and any on an element, but not those behind its hull of competing phases."]}}